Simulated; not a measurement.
{"formula": "Ba2Pd4GaSb3", "space_group": "P-4m2", "property": "optical response and colour of a metal", "method": {"name": "r²SCAN", "program": "dft", "known_error": "In our tests on 21 metals, its reflectance near 633 nm missed the measured one by 4 percentage points in the median, but by 19 to 28 in copper, TiN and AuAl₂, and in an earlier test by 38 in VN."}, "notes": ["The spectrum is that of independent particles, without local fields or spin–orbit coupling. The free electrons' damping isn't calculated, but taken as 0.1 eV. The transitions between bands are smeared by 0.1 eV, and their lifetimes, which would smooth peaks and dips, are left out.", "A reflectance is a flat surface's at normal incidence, and the colour is that of its mirror reflection in daylight. They and ε are means over polarisations. The film is free-standing and has that mean ε, and the sunlight is AM1.5G. The sphere is far smaller than the wavelength, and a value for a range is a mean over photon energy. The dip is the lowest clear local minimum from 390 to 750 nm, and its place is only rough.", "The lowest plasmon is taken as the first energy at which ε₁ rises through zero with an ε₂ under 2, or under 5 if that zero is sharp. The strongest peak of energy loss can lie far higher. Over 8 eV ε₁ often grazes zero, so the plasmon can be many eV wide, and another zero could have counted. Its energy hasn't been tested against measurement."], "structure": {"cell": {"a": 4.704, "c": 10.718}, "sites": [["Ba", "2g", 0, 0.5, 0.2499], ["Pd", "1a", 0, 0, 0], ["Pd", "1b", 0.5, 0.5, 0], ["Pd", "2g", 0, 0.5, 0.6183], ["Ga", "1c", 0.5, 0.5, 0.5], ["Sb", "1d", 0, 0, 0.5], ["Sb", "2g", 0, 0.5, 0.8745]], "relaxed_in": "r²SCAN", "starting_structure": "a calculated one from the Alexandria database"}, "values": {"unscreened_plasma_energy_of_free_electrons_eV": 4.11, "least_unscreened_plasma_energy_over_polarisations_eV": 2.79, "polarisation_of_plasmon_and_onset": "across c", "lowest_plasmon_eV": 11.93, "interband_onset_eV": null, "reflectance_percent": {"450 nm": 25, "550 nm": 53, "633 nm": 57, "650 nm": 59}, "permittivity_at_633_nm": {"ε1": -5.4, "ε2": 8.7}, "dip_in_reflectance": {"wavelength_nm": 460, "reflectance_percent": 24}, "interband_ε2": {"0.5 eV": 63, "0.75 eV": 41, "1 eV": 23, "1.25 eV": 18, "1.5 eV": 16, "2 eV": 8.4, "3 eV": 6.7, "5 eV": 6.4}, "plasmonic_quality_−ε1/ε2_at_633_nm": 0.62, "colour_CIELAB": {"L*": 76, "a*": -1, "b*": 30, "C*": 30}, "sunlight_absorbed_by_an_opaque_piece_percent": 42, "daylight_through_a_10_nm_film_percent": 51, "width_of_hyperbolic_range_eV": 0.0, "absorption_of_a_small_sphere_in_water_um2_per_um3": {"400 to 700 nm": 29, "700 to 1350 nm": 7.3}, "mean_interband_ε2_from_800_to_2500_nm": 29}, "ground_state": {"method": "r²SCAN", "program": "dft", "energy_above_hull_meV_per_atom": 36, "magnetic_order": "none"}, "notes_on_the_results": {"notes": ["The free electrons' plasma energy is 4.11 eV (4.6 across c and 2.8 along c). The plasmon is given for light polarised across c, where the crystal conducts best. That polarisation's ε₁ first rises through zero at 2.53 eV, but with an ε₂ of 5.8 that is too damped to count as a plasmon. The lowest zero that is sharp, or has little loss, is the plasmon at 11.93 eV. By axis, the lowest plasmons are: none under 8 eV (a zero at 2.53 eV is too damped) across c and 2.56 eV along c.", "Up to 8 eV, the mean ε₂ of the transitions between bands has a local peak of 7.4 at 3.4 eV. For light polarised across c, the ε₂ of the transitions between bands is already over 1 at 0.3 eV, the lowest energy that is looked at, so no onset is given. A clear window, in which it stays under 1 just above the plasmon, is looked for only where the plasmon lies under 5 eV.", "At 633 nm, by axis, ε is −4.0 + 9.2i across c and −8.1 + 7.5i along c. Depending on the polarisation, it reflects 52% across c and 66% along c, a contrast of 14 points.", "Between 0.5 and 5 eV, a small sphere of it in water absorbs with its most prominent peak at 2.37 eV, where its cross-section for each volume is 52 μm² per μm³ and ε is −2.8 + 3.0i for the polarisation that absorbs most. The sphere's plasmon needs ε₁ near −3.5 and a small ε₂.", "From 6.27 eV to 6.65 eV, ε₁ is negative for one polarisation and positive for another, and that is the widest of several such stretches. But to count as hyperbolic it has to be larger in size than ε₂ in both, and no such range is 0.05 eV wide. Within that stretch it comes nearest at 6.48 eV, where ε is −0.29 + 5.2i across c and 0.47 + 4.4i along c."]}, "run_times": {"this_property": ["r²SCAN single point with independent-particle optics (10 atoms, 256 k-points, 128-point k-mesh for the optics, 175 bands, k·p interpolation between the k-points): 2.8 min on 4 vCPUs (AMD EPYC)."]}}